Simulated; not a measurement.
{"formula": "MgAgAl", "space_group": "Pnma", "property": "Bader charges", "method": {"name": "r²SCAN, with Bader's analysis of the density", "program": "our DFT code", "known_error": "In our tests on over 100 crystals, our DFT code's and VASP's mean charges of an element differed by 0.01 e in the median, and by about 0.3 e at most, in perchlorates, where our DFT code's match a calculation with all the electrons."}, "notes": ["A Bader charge is not an oxidation state: in a salt it's usually smaller, and in an alloy it also counts how the atoms share the space.", "Our own script averages the atoms' charges, and gives any maximum of the density on a bond between two like atoms of a non-metal or metalloid to those atoms.", "Electrons between the atoms, as in an electride, count as an atom's unless the density has a maximum there."], "structure": {"cell": {"a": 6.201, "b": 4.259, "c": 8.289}, "sites": [["Mg", "4c", 0.0511, 0.25, 0.1628], ["Ag", "4c", 0.2611, 0.25, 0.8397], ["Al", "4c", 0.1465, 0.25, 0.5314]], "relaxed_in": "r²SCAN", "starting_structure": "a calculated one from the Open Quantum Materials Database"}, "values": {"mean_charges_e": {"Mg": 1.56, "Ag": -2.16, "Al": 0.6}, "mean_basin_volumes_Å3": {"Mg": 6.7, "Ag": 32.0, "Al": 16.0}}, "ground_state": {"method": "r²SCAN", "program": "our DFT code", "energy_above_hull_meV_per_atom": 27, "magnetic_order": "none"}, "notes_on_the_results": {"notes": ["The remaining notes are on the crystal's structure and ground state.", "The crystal lies 27 meV per atom above another structure of this formula, one from our own calculations in space group Cmcm."]}, "run_times": {"this_property": ["Our DFT code, r²SCAN single point with Bader charges (12 atoms, 400 k-points): 23 s on 4 vCPUs (AMD EPYC)."]}}